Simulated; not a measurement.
{"formula": "BaCuP", "space_group": "P2_13", "property": "effective masses", "method": {"name": "r²SCAN without spin–orbit coupling or phonons, as the bare bands' conductivity masses, averaged over each edge's carriers at 300 K", "program": "The DFT code and BoltzTraP2 26.3.1", "known_error": "In our tests against HSE06 with spin–orbit coupling, r²SCAN's mean masses were 8% off for the electrons of 12 semiconductors and 13% off for the holes of nine, which were mostly too light."}, "notes": ["The distance to the next band is the least at one k-point, among the states within 0.1 eV of the edge.", "Spin–orbit coupling splits a degenerate valence top, and in our tests on nine cubic crystals made the holes' density-of-states mass 1.8 times lighter.", "Coordinates of k are in the reciprocal axes of the conventional cell."], "caution": "The crystal's structure or ground state is in some doubt; see the notes after the results.", "values": {"electron_mass_mₑ": 0.61, "electron_density_of_states_mass_mₑ": 2.5, "effective_density_of_conduction_states_at_300_K_per_cm3": 1e+20, "conduction_bottom_at": "near k = (0.47, 0, 0)", "distance_to_the_next_conduction_band_eV": 0.0, "hole_mass_mₑ": 1.2, "hole_density_of_states_mass_mₑ": 5.9, "effective_density_of_valence_states_at_300_K_per_cm3": 3.6e+20, "valence_top_at": "M", "distance_to_the_next_valence_band_eV": 0.0}, "structure": {"cell": {"a": 6.515}, "sites": [["Ba", "4a", 0.107, 0.107, 0.107], ["Cu", "4a", 0.3928, 0.3928, 0.3928], ["P", "4a", 0.828, 0.828, 0.828]], "relaxed_in": "r²SCAN", "starting_structure": "a calculated one from the Alexandria database"}, "ground_state": {"method": "r²SCAN", "program": "dft", "energy_above_hull_meV_per_atom": 20, "magnetic_order": "none"}, "notes_on_the_results": {"notes": ["Two bands meet at the valence top, to within 5 meV.", "The remaining notes are on the crystal's structure and ground state.", "The crystal lies 20 meV per atom above another structure of this formula, one from the Materials Project in space group P6_3/mmc.", "At its size, the gap in r²SCAN is typically 20 to 40% too narrow, by our tests, and can be under half the real one."]}, "run_times": {"this_property": ["r²SCAN single point with band energies, 2 runs (12 atoms, 32 k-points): 7 s (bands at 1 k-point) and 13 s (bands at 22 k-points) on 4 vCPUs (Intel Xeon).", "r²SCAN single point with band energies, 5 runs (12 atoms, 32 k-points): from 15 s (bands at 248 k-points) to 45 s (bands at 320 k-points) on 16 vCPUs (AMD EPYC), summing to 2.4 min.", "BoltzTraP2, band interpolation and Boltzmann transport (12 atoms, 6 bands, 622 irreducible k-points): 16 s on 4 vCPUs (AMD EPYC).", "Together these used 40 vCPU-minutes."]}}